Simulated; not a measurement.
{"formula": "ScNbH4", "space_group": "P4/mmm", "property": "Bader charges", "method": {"name": "r²SCAN, with Bader's analysis of the density", "program": "our DFT code", "known_error": "In our tests on over 100 crystals, our DFT code's and VASP's mean charges of an element differed by 0.01 e in the median, and by about 0.3 e at most, in perchlorates, where our DFT code's match a calculation with all the electrons."}, "notes": ["A Bader charge is not an oxidation state: in a salt it's usually smaller, and in an alloy it also counts how the atoms share the space.", "Our own script averages the atoms' charges, and gives any maximum of the density on a bond between two like atoms of a non-metal or metalloid to those atoms.", "Electrons between the atoms, as in an electride, count as an atom's unless the density has a maximum there."], "caution": "The crystal's structure or ground state is in some doubt; see the notes after the results.", "values": {"mean_charges_e": {"Sc": 1.64, "Nb": 1.24, "H": -0.72}, "mean_basin_volumes_Å3": {"Sc": 10.2, "Nb": 15.1, "H": 6.2}}, "structure": {"cell": {"a": 3.331, "c": 4.498}, "sites": [["Sc", "1a", 0, 0, 0], ["Nb", "1d", 0.5, 0.5, 0.5], ["H", "4i", 0, 0.5, 0.2659]], "relaxed_in": "r²SCAN", "starting_structure": "a calculated one, made by putting other elements into a structure from the Materials Project or the Crystallography Open Database and relaxing it with the learned potential PET-OMat"}, "ground_state": {"method": "r²SCAN", "program": "our DFT code", "energy_above_hull_meV_per_atom": 18, "magnetic_order": "antiferromagnetic", "kind_of_order_is_decided_in_this_method": false}, "notes_on_the_results": {"notes": ["The remaining notes are on the crystal's structure and ground state.", "The magnetic order is undecided, since the lowest states are too close to rank with confidence. Only some starts reach its moments, and DFT often gives such a metal moments that the real one lacks, so this one's may not be real."]}, "run_times": {"this_property": ["Our DFT code, r²SCAN single point with Bader charges (12 atoms, 864 k-points, spin-polarised): 9 s on 16 vCPUs (Intel Xeon)."]}}